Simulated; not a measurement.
{"material": "amorphous Sc₅₀Ta₅₀ oxide", "nominal_atomic_percent": {"O": 66.67, "Sc": 16.67, "Ta": 16.67}, "how_its_cells_were_made": "The learned potential PET-MAD-S 1.6 cooled 6 melts of about 102 atoms (starting temperature 4100 to 4400 K) at 91 to 96 K/ps, with its pressure corrected to DFT's, to 45% of their starting temperature, and then to 300 K in a few ps. VASP, in r²SCAN+rVV10 without spin, then relaxed each glass's atoms and volume at 0 K. Springs kept the hot anions from pairing. So fast a quench leaves more disorder than a real glass has, and the composition may really crystallise or unmix.", "cell": "Number 6 of 6. One cell's values scatter about the glass's.", "atoms_in_the_cell": {"O": 68, "Sc": 17, "Ta": 17}, "structure": {"method": "A learned potential's quench, last relaxed in r²SCAN+rVV10 by our DFT code.", "cubic_cell_side_angstrom": 10.657, "positions_angstrom": {"O": [[10.3, 3.75, 8.72], [6.3, 1.83, 4.17], [5.94, 6.5, 8.62], [7.91, 4.17, 8.28], [10.22, 0.87, 8.89], [4.84, 0.25, 9.48], [2.59, 4.36, 9.23], [8.63, 5.98, 10.15], [1.85, 0.46, 5.44], [1.06, 9.4, 8.85], [5.22, 3.68, 2.99], [3.42, 4.55, 1.38], [6.63, 8.37, 3.85], [1.34, 8.85, 6.19], [5.38, 6.0, 0.51], [1.3, 7.68, 4.01], [0.04, 5.67, 1.25], [4.96, 4.37, 7.25], [1.19, 3.55, 0.33], [10.23, 1.7, 6.03], [1.53, 6.11, 6.19], [8.25, 10.43, 4.06], [10.15, 9.27, 2.79], [3.71, 5.52, 4.36], [3.6, 3.01, 4.86], [2.33, 0.93, 7.92], [6.46, 9.05, 8.22], [9.09, 2.32, 0.61], [3.09, 9.26, 0.33], [7.29, 0.79, 9.62], [9.07, 4.18, 3.03], [7.65, 1.64, 7.29], [5.26, 10.51, 2.52], [8.12, 6.46, 7.52], [4.86, 1.25, 7.07], [10.27, 7.21, 7.29], [3.53, 6.46, 7.49], [10.55, 0.17, 0.83], [4.35, 7.65, 2.62], [7.9, 7.61, 1.49], [8.61, 2.27, 4.27], [6.94, 5.63, 3.36], [3.15, 6.68, 10.02], [7.1, 4.16, 5.49], [2.18, 3.13, 6.88], [5.33, 3.62, 9.81], [1.25, 4.25, 3.53], [6.07, 6.7, 6.01], [2.16, 9.89, 2.92], [7.84, 10.12, 1.57], [8.76, 8.8, 9.29], [5.41, 1.95, 1.21], [8.96, 7.98, 5.13], [0.21, 1.89, 2.81], [0.15, 8.32, 0.45], [2.19, 1.1, 10.42], [2.97, 2.18, 2.57], [0.65, 6.17, 9.29], [7.23, 4.05, 1.4], [5.66, 8.67, 0.22], [4.19, 8.61, 5.23], [3.43, 8.98, 8.08], [6.87, 10.24, 6.2], [4.04, 0.44, 4.62], [9.4, 10.09, 6.65], [2.19, 6.84, 1.53], [9.64, 6.84, 3.16], [9.92, 5.07, 5.45]], "Sc": [[0.58, 0.05, 7.05], [4.38, 5.3, 9.07], [5.41, 6.76, 4.08], [1.64, 0.79, 1.74], [7.14, 7.6, 9.99], [10.36, 3.44, 1.59], [1.49, 2.69, 9.03], [6.17, 0.04, 0.65], [4.93, 7.85, 7.28], [5.83, 10.01, 4.48], [10.38, 3.24, 4.62], [8.74, 2.32, 9.24], [1.76, 7.49, 7.82], [9.21, 0.7, 2.26], [8.32, 8.44, 7.0], [8.45, 5.74, 1.71], [3.12, 4.88, 6.28]], "Ta": [[8.4, 8.55, 3.14], [3.23, 1.63, 6.2], [4.76, 1.61, 3.06], [5.43, 4.03, 0.9], [1.72, 5.41, 0.06], [8.48, 0.88, 5.7], [4.15, 7.64, 0.83], [0.51, 7.57, 2.13], [7.23, 3.71, 3.68], [2.48, 9.34, 4.68], [3.05, 10.32, 9.42], [6.29, 0.34, 8.05], [10.59, 6.79, 5.35], [3.06, 4.13, 3.24], [9.52, 5.55, 8.57], [10.22, 9.79, 9.95], [6.69, 5.12, 7.09]]}}, "density": {"method": "The volume that VASP's r²SCAN+rVV10 gave after the learned potential's quench.", "known_error": "It was 4% from the measured density (root mean square) in 45 oxide glasses and dense films.", "g_per_cm3": 6.76}, "thermal_conductivity": {"method": "Calculated by the harmonic theory of Allen and Feldman, in r²SCAN+rVV10 without spin, by our plane-wave PAW DFT code. That relaxed the cell's atoms again at its volume, to 0.003 eV/Å, and found its force constants by perturbation theory, at 500 eV and Γ. They were interpolated to 4×4×4 wavevectors, with the long-ranged forces of the Born charges. A mode's diffusivity sums its couplings to the others by the heat flux, and we gave that sum's delta function a Gaussian's standard deviation of 1.1 meV, which is four spacings of the lower half of the modes. The modes have Bose–Einstein statistics, and the structure is frozen at every temperature. Anharmonicity, the long free paths of sound waves, any electrons' heat and a film's interfaces are left out.", "known_error": "It usually reads low, and it failed its check on films. For about 55 bulk oxide glasses at room temperature, it gave a median 0.8 of the measured value, and 0.65 to 1.1 for eight in ten. About a quarter of those were measured as diffusivities, which we multiplied by our own heat capacities. For 19 oxide and nitride films the median was 0.8 too, but that range was 0.5 to 1.6, and it predicted the changes between one laboratory's films no better than assuming none. In–Zn and In–Ga–Zn oxides read 0.45 to 0.75, and no oxide of Hf or Zr could be checked. Other temperatures are nearly unchecked, and the cold values can be much lower still, as Si₃N₄'s was at 100 K.", "at_300_k_w_per_m_k": 0.953, "along_x_y_and_z_at_300_k_w_per_m_k": [0.99, 0.9, 0.968], "by_temperature_w_per_m_k": {"100 K": 0.443, "150 K": 0.635, "200 K": 0.777, "250 K": 0.88, "300 K": 0.953, "400 K": 1.04, "500 K": 1.1, "600 K": 1.13}}, "dielectric_response": {"method": "Perturbation theory in r²SCAN+rVV10 by our DFT code, on a shifted 2×2×2 mesh, with the ions' part from the harmonic modes at Γ. One soft mode can dominate that part in a cell.", "known_error": "These weren't themselves checked against measurements. In 356 oxide cells both constants were a median 2% above those of a method in VASP, whose static constant erred by about 25% against measured oxides. That one was 1.6 to 1.8 times too high for five of nine films with much La or Zr, and only 0.4 to 0.6 of the four highest measured constants, those of Nb₂O₅, SrTa₂O₆, LaLuO₃ and a bismuth borate.", "electronic_dielectric_constant": 4.69, "static_dielectric_constant": 28.4, "mean_born_charges_e": {"O": -2.49, "Sc": 4.03, "Ta": 5.91}}, "run_times": ["r²SCAN+rVV10 relaxation, perturbation theory with a field and Allen–Feldman sums in our DFT code (102 atoms): 621 s on 16 vCPUs (AMD EPYC)."]}